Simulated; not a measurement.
{"material": "amorphous SiO₂/largely crystalline HfO₂ with an oxide layer of Mg, at 3.6×10¹⁴ cations/cm²", "family": "thinner and thicker dipole layers between amorphous silica and largely crystalline hafnia", "design": {"dopant": "Mg", "codopant": null, "share": 50, "cations": 4}, "added_cations_1e14_per_cm2": {"Mg": 3.63}, "method": "Learned potentials made this structure. NEP89 quenched the two films, and PET-MAD relaxed them, and then, with every mass set to 25 u, melted the middle of the stack at 5000 K, held it at 3200 K for 4.5 ps, cooled it to 1400 K in 9 ps and then to 100 K, and relaxed it. r²SCAN at 500 eV (PAW, Γ point, dipole correction) then relaxed it for up to 12 steps, towards 0.12 eV/Å. Atoms tagged 0 stayed where the potentials put them, and those tagged 2 moved as one body. The undoped stacks' and crystalline oxides' values were calculated beforehand in the DFT code, with the same PAW files. A threshold shift is the vacuum step of a blank, which is the same stack with a layer of HfO₂, less this stack's. The blank's layer has as many cations as this one. What HSE06 adds to the blank is taken from a blank with eight. No cell was tested for whether bonds still join the silica to the hafnia.", "check_against_measurements": "At this dose the method failed its check. With La, Al and Y, mean shifts from the blank were 0.165 V off, where predicting no shift gives 0.166, though the three came out in the measured order. From the stack with no layer, which wasn't the check's zero, they were 0.05 V off. The measured values were interpolated or scaled from other doses, and the other elements and quantities are unchecked at this one. Measured with Mg alone, in other stacks: −0.2 V (Ritzenthaler et al., ICICDT 2015) and −0.5 V (Sato et al., VLSI Symposium 2008), both at unknown doses.", "limits": "There is no silicon channel, gate metal or fixed charge, and the layer was put at the interface by hand. The potentials have no explicit long-range electrostatics. PET-MAD's energies favour large dipoles more than r²SCAN's do, so it probably exaggerates differences between layers. The slab's free faces can set its gap. The melt's height is fixed by an assumed volume for each oxide, which the added thickness mostly repeats.", "note": "This is one small glass. Its step scatters from glass to glass by 0.6 to 1.2 V, depending on the layer, so only the mean of many is a prediction. A state's shares are as the DFT code divides it among the atoms, and another division would give other shares.", "zero_of_the_shifts": "The blank only adds HfO₂ to HfO₂, which should shift nothing, yet its vacuum step lies 0.21 ± 0.05 V from that of the stack with no layer, for an unknown cause. So the zero of these shifts is unsure by about that much, and those from the blank were mostly more negative than the measured ones.", "threshold_shift_of_all_cells_V": {"mean": -0.235, "standard_error": 0.078, "cells": 127, "mean_from_the_stack_with_no_layer": -0.021}, "r2SCAN": {"vacuum_step_hafnia_less_silica_eV": -0.47, "slab_gap_eV": 3.831, "highest_filled_state_shares": {"O": 0.95, "Si": 0.0, "Hf": 0.05, "Mg": 0.0}, "lowest_empty_state_shares": {"O": 0.58, "Si": 0.1, "Hf": 0.25, "Mg": 0.07}, "threshold_shift_V": -1.101, "largest_force_left_eV_per_angstrom": 0.052, "dopants": {"Mg": {"effective_coordination_number": 4.37, "oxygen_bond_angstrom": 2.038, "share_of_its_oxygens_on_Si": 0.81, "share_of_its_oxygens_on_Hf": 0.44}}, "Si_O_Si_bridges": 39, "oxygens_on_one_Si": 18, "O_O_bonds": 0}, "structure_from_the_learned_potentials": {"cell_angstrom": [10.5, 10.5, 27.0], "elements": "O O O O O Si Si O O O O O O O Si O O Si O O O Si Si Si Si O O Si O O O Si O Si O O O O O O O Si O O O Si O Si O O Si Si O O Si O Si O O Si Si O O O Si O Si O O Si O Si Hf Hf Hf Hf Hf O O O O Hf O O Hf O Hf Hf Hf O O O O Hf O Hf O O O O O O O O O O O O O O O Hf Hf O Hf O Hf O O O Hf O Hf O O O O Hf O Hf O Hf Hf Hf O O O O O O O O O Hf Mg O Mg O Mg Mg O O", "tags": "11101111001111100001111010001011000001101101100001000001001011000110000121212121212221212211122211122221221121121221221211112211111121221221221111111111", "positions_angstrom": [[3.681, 5.138, 15.742], [4.291, 6.962, 13.628], [1.917, 4.496, 10.101], [6.349, 4.383, 5.756], [6.472, 6.222, 9.143], [3.391, 6.627, 15.041], [1.037, 5.067, 11.482], [4.961, 5.147, 11.023], [3.03, 7.819, 6.109], [0.044, 4.913, 8.487], [9.623, 8.265, 9.818], [0.106, 6.338, 11.186], [7.946, 7.415, 11.441], [10.349, 4.016, 11.912], [5.407, 8.213, 13.56], [4.617, 9.996, 6.277], [5.6, 1.878, 5.763], [1.66, 4.864, 8.543], [2.139, 3.711, 7.511], [2.378, 5.149, 12.348], [5.52, 8.247, 11.869], [6.921, 3.988, 15.5], [2.517, 8.882, 9.502], [7.954, 4.515, 6.021], [6.374, 4.98, 10.212], [3.749, 8.804, 8.458], [10.024, 2.492, 7.442], [2.183, 3.877, 5.89], [6.379, 3.341, 9.8], [4.959, 3.397, 7.836], [3.953, 7.848, 15.916], [8.853, 3.734, 11.27], [3.728, 3.622, 5.46], [8.817, 10.15, 6.157], [9.662, 0.844, 5.425], [1.021, 2.878, 5.295], [1.15, 9.013, 8.456], [6.557, 2.858, 14.348], [7.794, 4.931, 11.076], [2.187, 6.271, 7.948], [8.253, 2.538, 12.15], [3.548, 0.997, 11.203], [5.723, 0.973, 8.235], [6.713, 8.803, 9.456], [2.535, 7.684, 10.544], [6.803, 7.678, 8.308], [1.872, 5.429, 5.482], [10.202, 9.527, 8.939], [5.679, 7.827, 7.139], [4.088, 2.164, 10.086], [5.149, 3.364, 6.208], [10.038, 2.383, 5.815], [9.385, 9.998, 7.658], [8.171, 4.303, 7.636], [5.798, 0.552, 6.653], [2.999, 10.23, 10.401], [9.48, 3.697, 8.384], [8.848, 3.365, 5.275], [7.599, 9.962, 11.668], [4.233, 8.568, 6.944], [6.924, 8.639, 11.064], [9.167, 3.053, 9.821], [7.244, 10.468, 6.274], [8.555, 5.945, 5.504], [9.135, 7.288, 6.224], [10.24, 0.226, 9.985], [5.341, 2.38, 9.007], [8.223, 7.359, 7.582], [0.26, 7.228, 6.401], [1.817, 6.752, 6.437], [8.934, 8.699, 5.422], [9.57, 7.572, 11.26], [0.935, 1.426, 21.289], [2.323, 3.227, 16.117], [3.529, 3.176, 20.204], [0.246, 7.95, 14.567], [8.778, 6.676, 20.181], [3.705, 3.238, 17.943], [2.413, 4.924, 19.909], [3.666, 6.671, 18.165], [7.658, 4.927, 19.896], [10.233, 1.533, 17.648], [4.9, 3.18, 21.678], [7.342, 10.17, 21.714], [6.194, 1.424, 21.3], [8.994, 10.417, 18.021], [3.53, 6.678, 20.201], [8.584, 2.093, 14.161], [8.776, 10.176, 20.18], [2.086, 3.173, 21.725], [9.937, 8.265, 12.722], [9.004, 8.853, 15.356], [3.961, 1.804, 15.54], [6.195, 4.926, 21.298], [10.144, 3.175, 21.656], [0.939, 4.923, 21.291], [4.719, 1.073, 12.337], [7.423, 0.437, 14.269], [9.18, 3.17, 18.012], [4.939, 1.432, 19.719], [4.94, 8.426, 19.717], [7.343, 6.676, 21.712], [2.085, 6.676, 21.718], [1.268, 9.685, 14.46], [7.659, 8.425, 19.893], [10.186, 1.429, 19.699], [6.126, 3.646, 16.874], [6.24, 0.905, 16.446], [10.187, 8.43, 19.701], [6.747, 8.791, 16.884], [6.099, 6.525, 17.391], [6.196, 8.423, 21.296], [7.682, 7.087, 16.055], [7.343, 3.177, 21.714], [0.938, 8.427, 21.289], [8.713, 6.46, 17.824], [3.528, 10.179, 20.201], [4.899, 10.179, 21.672], [9.6, 6.361, 15.427], [2.084, 10.176, 21.722], [1.222, 0.931, 13.55], [1.083, 4.555, 16.832], [4.699, 1.458, 17.496], [4.029, 10.163, 17.973], [10.145, 6.677, 21.655], [4.899, 6.677, 21.677], [9.417, 1.214, 15.802], [4.884, 8.25, 17.598], [2.31, 1.713, 11.981], [4.789, 5.072, 17.603], [1.262, 2.571, 14.566], [9.709, 4.93, 17.034], [8.776, 3.176, 20.181], [7.94, 10.291, 16.356], [2.411, 1.428, 19.906], [10.187, 4.924, 19.703], [9.85, 0.841, 13.048], [2.414, 8.429, 19.908], [4.937, 4.93, 19.718], [1.6, 1.723, 17.176], [10.143, 10.182, 21.655], [7.658, 1.425, 19.903], [6.879, 7.973, 14.152], [5.374, 1.027, 14.269], [3.761, 6.699, 11.65], [4.878, 9.621, 14.13], [8.959, 0.832, 11.197], [1.839, 6.798, 14.685], [3.497, 3.824, 11.276], [8.267, 9.301, 13.445], [6.784, 5.522, 15.117], [8.579, 3.74, 15.509]]}, "structure_after_r2SCAN": {"cell_angstrom": [10.5, 10.5, 27.0], "elements": "O O O O O Si Si O O O O O O O Si O O Si O O O Si Si Si Si O O Si O O O Si O Si O O O O O O O Si O O O Si O Si O O Si Si O O Si O Si O O Si Si O O O Si O Si O O Si O Si Hf Hf Hf Hf Hf O O O O Hf O O Hf O Hf Hf Hf O O O O Hf O Hf O O O O O O O O O O O O O O O Hf Hf O Hf O Hf O O O Hf O Hf O O O O Hf O Hf O Hf Hf Hf O O O O O O O O O Hf Mg O Mg O Mg Mg O O", "tags": "11101111001111100001111010001011000001101101100001000001001011000110000121212121212221212211122211122221221121121221221211112211111121221221221111111111", "positions_angstrom": [[3.638, 5.316, 15.585], [4.27, 7.111, 13.511], [1.906, 4.539, 10.108], [6.349, 4.383, 5.756], [6.431, 6.24, 9.128], [3.342, 6.8, 14.9], [1.024, 5.122, 11.487], [4.931, 5.14, 10.998], [3.03, 7.819, 6.109], [0.044, 4.913, 8.487], [9.612, 8.261, 9.783], [0.093, 6.4, 11.22], [7.928, 7.495, 11.428], [10.318, 4.071, 11.875], [5.365, 8.384, 13.445], [4.617, 9.996, 6.277], [5.6, 1.878, 5.763], [1.66, 4.864, 8.543], [2.139, 3.711, 7.511], [2.366, 5.176, 12.355], [5.5, 8.384, 11.763], [6.888, 4.175, 15.374], [2.508, 8.902, 9.493], [7.954, 4.515, 6.021], [6.342, 4.991, 10.189], [3.749, 8.804, 8.458], [10.024, 2.492, 7.442], [2.183, 3.877, 5.89], [6.373, 3.344, 9.795], [4.959, 3.397, 7.836], [3.891, 8.034, 15.762], [8.829, 3.794, 11.225], [3.728, 3.622, 5.46], [8.817, 10.15, 6.157], [9.662, 0.844, 5.425], [1.021, 2.878, 5.295], [1.15, 9.013, 8.456], [6.521, 3.037, 14.236], [7.792, 4.999, 10.995], [2.187, 6.271, 7.948], [8.18, 2.619, 12.078], [3.511, 1.065, 11.132], [5.723, 0.973, 8.235], [6.739, 8.848, 9.399], [2.519, 7.71, 10.537], [6.803, 7.678, 8.308], [1.872, 5.429, 5.482], [10.202, 9.527, 8.939], [5.679, 7.827, 7.139], [4.03, 2.193, 9.99], [5.149, 3.364, 6.208], [10.038, 2.383, 5.815], [9.385, 9.998, 7.658], [8.171, 4.303, 7.636], [5.798, 0.552, 6.653], [2.961, 10.266, 10.386], [9.48, 3.697, 8.384], [8.848, 3.365, 5.275], [7.606, 10.065, 11.574], [4.233, 8.568, 6.944], [6.931, 8.727, 11.01], [9.165, 3.046, 9.811], [7.244, 10.468, 6.274], [8.555, 5.945, 5.504], [9.135, 7.288, 6.224], [10.264, 0.228, 9.977], [5.335, 2.383, 8.999], [8.223, 7.359, 7.582], [0.26, 7.228, 6.401], [1.817, 6.752, 6.437], [8.934, 8.699, 5.422], [9.553, 7.632, 11.253], [0.861, 1.628, 21.13], [2.26, 3.441, 15.961], [3.455, 3.378, 20.045], [0.2, 8.117, 14.515], [8.704, 6.878, 20.022], [3.629, 3.444, 17.786], [2.339, 5.126, 19.75], [3.598, 6.862, 18.001], [7.584, 5.129, 19.738], [10.19, 1.716, 17.512], [4.826, 3.382, 21.519], [7.268, 10.372, 21.555], [6.12, 1.626, 21.142], [8.932, 10.611, 17.89], [3.456, 6.88, 20.043], [8.56, 2.268, 14.077], [8.702, 10.378, 20.021], [2.013, 3.375, 21.566], [9.927, 8.406, 12.662], [8.947, 9.038, 15.261], [3.891, 2.001, 15.375], [6.121, 5.128, 21.139], [10.07, 3.377, 21.497], [0.865, 5.125, 21.132], [4.705, 1.236, 12.232], [7.383, 0.612, 14.169], [9.131, 3.347, 17.863], [4.865, 1.634, 19.56], [4.866, 8.628, 19.558], [7.269, 6.878, 21.553], [2.011, 6.878, 21.559], [1.201, 9.867, 14.448], [7.585, 8.627, 19.734], [10.113, 1.631, 19.54], [6.081, 3.842, 16.742], [6.158, 1.088, 16.334], [10.113, 8.632, 19.542], [6.668, 8.987, 16.75], [6.032, 6.728, 17.252], [6.122, 8.625, 21.137], [7.624, 7.274, 15.942], [7.269, 3.379, 21.555], [0.864, 8.629, 21.13], [8.642, 6.662, 17.717], [3.454, 10.381, 20.042], [4.825, 10.381, 21.514], [9.558, 6.548, 15.354], [2.01, 10.378, 21.563], [1.185, 1.079, 13.493], [1.039, 4.768, 16.687], [4.59, 1.645, 17.344], [3.928, 10.353, 17.817], [10.072, 6.879, 21.496], [4.825, 6.879, 21.518], [9.376, 1.38, 15.691], [4.806, 8.451, 17.448], [2.291, 1.832, 11.899], [4.736, 5.266, 17.458], [1.159, 2.763, 14.436], [9.671, 5.129, 16.967], [8.702, 3.378, 20.022], [7.869, 10.473, 16.247], [2.337, 1.63, 19.747], [10.113, 5.126, 19.544], [9.828, 0.974, 12.97], [2.34, 8.631, 19.749], [4.863, 5.132, 19.559], [1.554, 1.932, 17.018], [10.069, 10.384, 21.496], [7.584, 1.627, 19.744], [6.835, 8.16, 14.044], [5.348, 1.2, 14.17], [3.752, 6.703, 11.596], [4.825, 9.796, 13.995], [8.964, 0.937, 11.116], [1.796, 6.972, 14.521], [3.455, 3.807, 11.311], [8.256, 9.485, 13.37], [6.749, 5.708, 14.987], [8.542, 3.929, 15.395]]}, "run_times": ["melt and quench of 2 cells with the learned potential PET-MAD, 64 runs (152 atoms): 2,771 to 5,399 s each on 4 vCPUs (AMD EPYC, Intel Xeon).", "r²SCAN relaxation, 128 runs (152 atoms): 72 to 537 s each on 16 vCPUs (AMD EPYC, Intel Xeon).", "HSE06 single point, 4 runs (152 atoms): 340 to 747 s each on 16 vCPUs (AMD EPYC, Intel Xeon)."]}